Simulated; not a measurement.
{"formula": "TiSnS2", "space_group": "P6_3/mmc", "property": "orbital make-up of the electronic states", "method": {"name": "r²SCAN, with Löwdin's projections of the states", "program": "our DFT code", "known_error": "In our tests on 61 crystals, our DFT code and VASP agreed within 0.05 eV on a centre and 1 point on a share nine times in ten, but another choice of orbitals often changes a share by 10 to 60% of itself, and typically moves a centre by 0.1 eV, or by 0.3 for an early metal's d and 0.7 for a metal's p."}, "notes": ["Our DFT code projects the states on free atoms' orbitals, made orthogonal by Löwdin's method, and our own script averages over energy, so counts and shares are approximate.", "A shell's centre is the mean energy of the middle 80% of its filled states, over all its element's atoms, and its marks are the means around their 10% and 90% points. Its count includes its share of the bonds, so a formally empty shell has one too.", "Energies are from the Fermi level, and states are counted down to −17 eV. A shell may have gaps between its marks, so its centre is a mean and needn't be a level. Weight in a distant band can pull a mark far out, and the centre too.", "Densities of states are of both spins, and are converged to about 5%, except beside narrow peaks and in dips. Those at the Fermi level are averaged over about 0.1 eV, so beside a steep edge they take in its tail.", "The rest of the states lies in shells that aren't named, such as most elements' outer s, or in no orbital, as between the atoms. Most metals' empty p shells aren't projected on, so their neighbours' counts and shares take in part of that weight.", "These states are calculated without spin–orbit coupling, which would split Sn 5p.", "The remaining notes are on the crystal's structure and ground state.", "Without a U, r²SCAN can turn an insulating sulfide or selenide with moments into a metal, as r²SCAN did GaV₄S₈ in our tests, though most such metals had no gap in HSE06 either.", "r²SCAN can give a metal moments that are too large, or that the real one lacks, and can choose the wrong order."], "caution": "The crystal's structure or ground state is in some doubt; see the notes after the results.", "values": {"filled_shells": {"Ti 3d": {"electrons_per_atom": 2.8, "centre_eV": -2.74, "lower_mark_eV": null, "upper_mark_eV": -0.3}, "Sn 5s": {"electrons_per_atom": 1.7, "centre_eV": -6.51, "lower_mark_eV": -9.4, "upper_mark_eV": -1.5}, "Sn 5p": {"electrons_per_atom": 2.1, "centre_eV": null, "lower_mark_eV": null, "upper_mark_eV": -0.7}, "S 3p": {"electrons_per_atom": 4.6, "centre_eV": -3.65, "lower_mark_eV": -5.8, "upper_mark_eV": -2.0}}, "states_at_the_fermi_level_per_eV_per_atom": 0.31, "mean_states_per_eV_per_atom_in_ranges_from_the_fermi_level": {"−1.5 to 0 eV": 0.29, "−0.3 to 0 eV": 0.42, "0 to 0.3 eV": 0.26, "0 to 1.5 eV": 0.38}, "shares_at_the_fermi_level_percent": {"Ti 3d": 56, "Sn 5p": 22, "S 3p": 10, "Sn 5s": 8, "the rest": 4}, "states_at_the_fermi_level_per_eV_per_atom_of_its_element": {"Ti 3d": 0.7, "Sn 5s": 0.095, "Sn 5p": 0.27, "S 3p": 0.064}}, "structure": {"cell": {"a": 3.374, "c": 17.075}, "sites": [["Ti", "2c", "1/3", "2/3", 0.25], ["Sn", "2a", 0, 0, 0], ["S", "4e", 0, 0, 0.1634]], "relaxed_in": "r²SCAN", "starting_structure": "a calculated one from the Alexandria database"}, "ground_state": {"method": "r²SCAN", "program": "our DFT code", "energy_above_hull_meV_per_atom": 59, "magnetic_order": "ferromagnetic", "kind_of_order_is_decided_in_this_method": false}, "notes_on_the_results": {"notes": ["Part of Sn 5p lies far down, among the s bands, which pull its lower mark down to −9.4 eV, and can pull its centre too, which comes out at −3.49 eV, so neither is given as a value.", "Part of Ti 3d lies far down, among the s bands, which pull its lower mark down to −7.8 eV, so that isn't given as a value.", "Within 1.5 eV of the Fermi level the density of states, per eV and atom and averaged over about 0.1 eV, is highest (0.56) at the upper end of that range. Within 1.5 eV of the Fermi level it is lowest (0.17) at −1.25 eV.", "The remaining notes are on the crystal's structure and ground state.", "Another structure of this formula, one from Alexandria in space group R-3m, lies 25 meV per atom below the crystal.", "The magnetic order is undecided, since the lowest states are too close to rank with confidence."]}, "run_times": {"this_property": ["Our DFT code, r²SCAN single point with density of states (8 atoms, 432 k-points, 1,936-point k-mesh for the density of states, spin-polarised): 20 s on 16 vCPUs (Intel Xeon)."]}}